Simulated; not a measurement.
{"formula": "Li2FeGeO4", "space_group": "Pmn2_1", "property": "relaxed structure and formation energy", "method": {"name": "r²SCAN+U (U = 2.5 eV on Fe)", "program": "dft", "known_error": "On oxides and halides with a U in our tests, it missed measured formation enthalpies by 0.03 eV per atom and volumes by 1% on average. Its competing phases and elements may have used any of our builds. Put on one zero, their energies agreed within 0.13 meV per atom in nine of ten, but about one magnetic run in fifty ended in another state."}, "notes": ["A learned potential took the relaxation's first steps, and DFT finished it. No distortion of lower symmetry was looked for, except any that an order of spins or orbitals brings, so the crystal may be unstable against one.", "The hull is built from a list of measured and predicted phases of these elements, in the same method. Most of those were relaxed by a learned potential and then loosely by DFT, which in a few left the potential's cell as it was.", "The energies of the metals with a U, and of O₂, F₂ and Cl₂, each have a shift that is fitted to measured formation enthalpies.", "A label such as O1 counts that element's sites, in the structure's order.", "The formation energy is relative to bcc Li, Fe's fitted energy, diamond Ge and O₂'s fitted energy.", "Our list of phases has no other structure of this formula, so none was compared.", "The relaxed crystal is itself among the listed phases, one from the Materials Project.", "Its gap is called direct or indirect in the zone of the magnetic cell, which is twice as large as the crystal's primitive cell and folds its bands.", "In our tests on oxides, the gap in r²SCAN with a U missed measured ones by 0.5 eV on average, and was about as often too wide as too narrow.", "r²SCAN+U can choose the wrong magnetic order, or give one to a crystal that really has none."], "caution": "Some of these results are doubtful; see the notes after them.", "values": {"formation_energy_eV_per_atom": -2.037, "energy_above_hull_meV_per_atom": 0, "band_gap_eV": 2.17, "gap_is_direct": true, "least_direct_gap_eV": 2.17, "density_g_per_cm3": 3.93, "volume_Å3_per_atom": 10.9, "magnetic_order": "antiferromagnetic", "kind_of_order_is_decided_in_this_method": true, "net_moment_μB_per_formula_unit": 0.0, "dimensions_of_bonding": 3, "is_polar": true, "nearest_neighbours_Å": {"Ge–O": 1.76, "Li–O": 1.95, "Fe–O": 1.99}, "neighbours": {"Li": "4 O (1 at 1.95, 2 at 1.96 and 1 at 1.97 Å) [LiO₄ tetrahedron, angles 106 to 113°]", "Fe": "4 O (2 at 1.99, 1 at 2.06 and 1 at 2.07 Å) [FeO₄ tetrahedron, angles 103 to 127°]", "Ge": "4 O at 1.76 Å [GeO₄ tetrahedron]", "O1": "1 Ge at 1.76 Å, 2 Li at 1.95 Å and 1 Fe at 2.06 Å", "O2": "1 Ge at 1.76 Å, 2 Li at 1.96 Å and 1 Fe at 2.07 Å", "O3": "1 Ge at 1.76 Å, 2 Li at 1.96 and 1.97 Å and 1 Fe at 1.99 Å"}, "shortest_distances_of_other_pairs_Å": {"Li–Fe": 3.05, "Li–Ge": 3.07, "Fe–Ge": 3.09, "Li–Li": 3.1}, "lowest_mixture_of_other_formulas": [{"formula": "Li2GeO3", "space_group": "C2/c", "share_of_atoms": 0.75, "formation_energy_eV_per_atom": -2.207, "structure_is_by_analogy": true}, {"formula": "Fe3O4", "space_group": "Imma", "share_of_atoms": 0.219, "formation_energy_eV_per_atom": -1.65, "structure_is_from": "the Materials Project"}, {"formula": "Fe", "share_of_atoms": 0.031}], "energy_above_that_mixture_meV_per_atom": -21}, "structure": {"cell": {"a": 6.437, "b": 5.41, "c": 5.007}, "sites": [["Li", "4b", 0.2497, 0.1683, 0], ["Fe", "2a", 0, 0.6854, 0.007], ["Ge", "2a", 0, 0.3324, 0.4919], ["O", "2a", 0, 0.3258, 0.1403], ["O", "2a", 0, 0.644, 0.5958], ["O", "4b", 0.2243, 0.1787, 0.6073]], "relaxed_in": "r²SCAN+U (U = 2.5 eV on Fe)", "before_relaxation": {"source": "a calculated one from the Materials Project", "space_group": "Pmn2_1", "cell": {"a": 6.504, "b": 5.53, "c": 5.101}, "sites": [["Li", "4b", 0.2497, 0.1677, 0], ["Fe", "2a", 0, 0.6767, 0.0053], ["Ge", "2a", 0, 0.3316, 0.4929], ["O", "2a", 0, 0.3247, 0.1436], ["O", "2a", 0, 0.6401, 0.5981], ["O", "4b", 0.2253, 0.1795, 0.6068]]}}, "notes_on_the_results": {"notes": ["Through its 4 O, Li shares corners with 4 Li (Li–O–Li 104 to 111°), 4 Fe and 4 Ge. Through its 4 O, Fe shares corners with 8 Li and 4 Ge. Through its 4 O, Ge shares corners with 8 Li and 4 Fe.", "The Li₂GeO₃ in the mixture lies 5 meV per atom below a measured form, which is in space group Cmc2_1 (COD 8103600).", "The lowest calculated mixture of competing phases rests on the fitted energy of Fe, with which that metal's compounds are usually off by 0.1 eV for each of its atoms, and seldom by over 0.3. Alloys and other metal-rich compounds of Fe are left out in r²SCAN+U, and one of them might lower the mixture.", "Occupations of the d shells' natural orbitals, out of 1 for each spin, with U = 2.5 eV on Fe: Fe, majority 1.00 × 2, 0.99 × 3 and minority 0.99, 0.11, 0.07 × 2, 0.05.", "The electrons with a U may settle in several states, and this is the lowest that a search found in this cell."]}, "run_times": {"relaxation_and_ground_state": ["The learned potential PET-OMat, first guess at the structure, which DFT may not use (16 atoms): 12 s on 4 vCPUs (AMD EPYC).", "r²SCAN+U single point, 18 runs: from 7 s (16 atoms, 36 k-points, spin-polarised, light settings) to 65 s (32 atoms, 16 k-points, spin-polarised, light settings) on 4 vCPUs, summing to 6.6 min.", "r²SCAN+U single point, 2 runs (spin-polarised): 28 s (16 atoms, 240 k-points) and 41 s (32 atoms, 120 k-points) on 16 vCPUs.", "r²SCAN+U search for the lowest filling of the orbitals, 2 runs (spin-polarised, light settings): 17 s (32 atoms, 8 k-points) and 51 s (16 atoms, 3×3×3 k-mesh) on 4 vCPUs.", "r²SCAN+U relaxation (16 atoms, 54 k-points, spin-polarised, 6 steps): 36 s on 4 vCPUs (Intel Xeon 6975P-C).", "r²SCAN+U single point with band energies (32 atoms, 120 k-points, bands at 88 k-points, spin-polarised): 80 s on 16 vCPUs (AMD EPYC).", "r²SCAN+U single point with band energies (32 atoms, 120 k-points, bands at 31 k-points, spin-polarised): 3.0 min on 4 vCPUs (Intel Xeon 6975P-C).", "Together these used 86 vCPU-minutes."]}}